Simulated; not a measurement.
{"reaction": "TaMe5 + H2S → TaMe4(SH) + CH4", "what": "Exchange of Me in pentamethyltantalum with H2S, in the gas", "ligands": {"Me": "methyl", "SH": "sulfanyl"}, "about": "Each species is calculated as one uncharged molecule in vacuum, in its lowest form found, whatever its form in a real solid, liquid or vapour. Molecules are chosen to fill series, and some have never been made.", "series": ["Exchange of X in TaX5 with H2S, in the gas", "Exchange of Me in TaMe5 with a co-reactant, in the gas"], "method": {"program": "The DFT code, in Gaussian basis sets, with all electrons and scalar relativity (X2C).", "structures": "Shapes, conformers and spins were searched with the learned potential OrbMol-v2. The lowest few of each spin were then relaxed in PBE0-D3(BJ), which also gave the harmonic vibrations. That used x2c-TZVPPall on C and H, and the energies' basis on other atoms.", "energies": "Single points on those structures, each with a search for lower electronic states, in x2c-TZVPPall (quadruple zeta from K on) with added diffuse functions, and with no counterpoise correction. Open shells are unrestricted, and so is a singlet where that lowers it. Each species has the spin that is lowest in ωB97M-V, which is the main method. ωB97M(2) is a double hybrid.", "CCSD(T)": "On restricted Hartree–Fock orbitals, in x2c-TZVPPall, plus MP2's change on going to x2c-QZVPPall with added diffuse functions. Hf to Hg instead have cc-pwCVTZ-PP and cc-pwCVQZ-PP, with core potentials. The valence is correlated, with any shells just under it, and the rest is frozen. It isn't extrapolated to a complete basis.", "thermal_terms": "An ideal gas at 1 bar, of rigid rotors with PBE0-D3(BJ)'s unscaled harmonic vibrations. The entropy of modes under about 100 cm⁻¹ is damped by Grimme's formula. Only one conformer counts, so entropies and free energies of floppy molecules are rough. All the methods share these terms, and the spin–orbit shift.", "charges_and_bond_orders": "Intrinsic charges and spin populations come from the DFT code's own form of intrinsic atomic orbitals, and bond orders are Wiberg–Mayer indices in similar orbitals.", "spin_orbit_coupling": "Its shift is that of self-consistent two-component PBE0, in a triple-zeta basis with spin–orbit core potentials on heavy atoms. A light degenerate radical has its first-order lowering instead, and a free F, Cl or Br atom has its hydride's shift plus that lowering (an atom's from the DFT code's built-in PBE atom)."}, "check_against_measurements": "This reaction counts as unchecked, as the check had too few cases like it. On 30 measured exchange enthalpies (nearly all the mean, per ligand, of replacing all of a centre's halides, methyls or hydrides with HF or water), ωB97M-V is off by a mean of 5 kJ/mol (11%), and passes the marks that were set beforehand.", "check_of_the_search": "Of 139 random reactions that were searched again, with 2.5 times the effort and other random starts, 0 of 263 species and 2 of 32 saddles came out over 4 kJ/mol lower. The largest fall in a barrier was 41 kJ/mol (13%). The reaction enthalpies moved by a mean of 0.1 kJ/mol (0.04%). That leaves out 1 whose repeat hadn't ended.", "products_less_reactants": {"enthalpy_at_298_K_kJ_per_mol": {"ωB97M-V": -124.3, "PBE0-D3(BJ)": -128.6, "r²SCAN-D4": -129.9, "ωB97M(2)": -129.7, "CCSD(T)": -128.9}, "agreement": "The 5 values agree on its sign. They span 6 kJ/mol, or 4% of ωB97M-V's.", "its_parts_kJ_per_mol": {"ωB97M-V electronic energy": -134.5, "spin–orbit shift": 0.2, "PBE0-D3(BJ) zero-point energy": 10.2, "heating to 298 K": -0.2}, "PBE0-D3(BJ)_entropy_at_298_K_J_per_mol_K": -5, "ωB97M-V_Gibbs_energy_at_1_bar_kJ_per_mol": {"298 K": -123, "500 K": -121, "700 K": -118}, "D3(BJ)_dispersion's_part_of_PBE0's_value_kJ_per_mol": -1.4}, "barrier": {"path": "One step, in the reactant's spin, in which one molecule of the co-reactant binds to the centre, and passes a hydrogen to the leaving ligand's donor atom. No other mechanism was searched, and one may be faster. Any complex of the two reactants isn't calculated here. Where a Lewis acid meets a base such as NH3 or H2O, the barrier from their complex can be higher by 100 kJ/mol or more.", "search": "It's the lowest found in 16 tries with the learned potential OrbMol-v2, refined in PBE0-D3(BJ). Only the potential's own saddle, which lies close by, was followed downhill to both sides.", "check_against_measurements": "This kind of step is unchecked, as the check had no such case. A check on 9 measured activation energies (of β-hydride elimination from alkyls of B, Al and Ga, and of the decay of SiH4, Si2H6 and GeH4) missed its marks, as only 5 gave a saddle in PBE0. With ωB97M-V added for such saddles, 9 of the same cases give one, and ωB97M-V is off by a mean of 10 kJ/mol (6.3%), and most on Si2H6, whose saddle lies under its products. Its changes between like molecules are 83% off, and too few are clear for a verdict.", "from_the_separate_reactants_to_the_saddle_without_tunnelling": {"enthalpy_at_298_K_kJ_per_mol": {"ωB97M-V": 26.8, "PBE0-D3(BJ)": 13.6, "r²SCAN-D4": 15.2, "ωB97M(2)": 21.2, "CCSD(T)": 22.0}, "agreement": "The 5 values agree on its sign. They span 13 kJ/mol, or 49% of ωB97M-V's.", "its_parts_kJ_per_mol": {"ωB97M-V electronic energy": 23.8, "spin–orbit shift": 0.6, "PBE0-D3(BJ) zero-point energy": 9.7, "heating to 298 K": -7.3}, "PBE0-D3(BJ)_entropy_at_298_K_J_per_mol_K": -178, "ωB97M-V_Gibbs_energy_at_1_bar_kJ_per_mol": {"298 K": 80, "500 K": 115, "700 K": 149}, "D3(BJ)_dispersion's_part_of_PBE0's_value_kJ_per_mol": -17.2}, "saddle_in_PBE0-D3(BJ)": {"imaginary_wavenumber_cm⁻¹": 470, "breaking": [{"bond": "S–H", "length_Å": 1.479, "order": 0.65}, {"bond": "Ta–C", "length_Å": 2.332, "order": 0.61}], "forming": [{"bond": "C–H", "length_Å": 1.61, "order": 0.23}, {"bond": "Ta–S", "length_Å": 2.722, "order": 0.41}], "moving_hydrogen's_intrinsic_charge_e": 0.16, "centre's_intrinsic_charge_e": 1.5, "atoms_Å": "Ta 0.000 0.000 0.000; C 0.409 1.180 1.813; H 0.188 2.249 1.758; H 1.464 1.078 2.084; H -0.182 0.765 2.638; C -1.774 -1.129 -0.467; H -1.436 -2.158 -0.646; H -2.278 -0.788 -1.378; H -2.514 -1.145 0.336; C 0.937 1.931 -0.912; H 0.910 1.946 -2.003; H 0.821 2.960 -0.554; H 1.944 1.635 -0.601; C 1.281 -0.758 -1.567; H 2.348 -0.553 -1.459; H 1.145 -1.844 -1.601; H 0.959 -0.353 -2.534; C 0.897 -1.501 1.257; H 0.365 -1.574 2.210; H 0.835 -2.471 0.754; H 1.948 -1.298 1.474; S -1.941 1.902 0.165; H -0.597 2.046 -0.437; H -2.558 1.646 -1.001"}}, "rates": {"method": "Transition-state theory for this one path, with no tunnelling or recrossing, for a free precursor molecule in 100 Pa of the co-reactant. It's capped where the step or its reverse would outrun the collisions of hard spheres 5 Å across. Where the two bind by over about 90 kJ/mol, most of the precursor can be held as their complex, and reacts more slowly than this. It's the forward rate alone, in the high-pressure limit, so a small molecule at a reactor's pressure can be far slower, and a surface far faster. The rates aren't checked against measurements, and an error of 10 kJ/mol changes one 8-fold at 300 °C. The methods share their entropies, whose error can be tenfold too, and isn't in the spread.", "200 °C": {"log10_of_the_rate_per_s": {"ωB97M-V": -2.2, "PBE0-D3(BJ)": -0.7, "r²SCAN-D4": -0.9, "ωB97M(2)": -1.5, "CCSD(T)": -1.6}, "spread_across_methods_in_powers_of_ten": 1.5, "in_ωB97M-V": {"set_by": "the saddle", "ΔH_kJ_per_mol": 26, "log10_of_the_prefactor_of_exp(−ΔH/RT)_per_s": 0.8}}, "300 °C": {"log10_of_the_rate_per_s": {"ωB97M-V": -1.5, "PBE0-D3(BJ)": -0.3, "r²SCAN-D4": -0.5, "ωB97M(2)": -1.0, "CCSD(T)": -1.1}, "spread_across_methods_in_powers_of_ten": 1.2, "in_ωB97M-V": {"set_by": "the saddle", "ΔH_kJ_per_mol": 27, "log10_of_the_prefactor_of_exp(−ΔH/RT)_per_s": 0.9}}, "400 °C": {"log10_of_the_rate_per_s": {"ωB97M-V": -1.0, "PBE0-D3(BJ)": 0.0, "r²SCAN-D4": -0.1, "ωB97M(2)": -0.6, "CCSD(T)": -0.7}, "spread_across_methods_in_powers_of_ten": 1.0, "in_ωB97M-V": {"set_by": "the saddle", "ΔH_kJ_per_mol": 27, "log10_of_the_prefactor_of_exp(−ΔH/RT)_per_s": 1.1}}}, "species": [{"species": "TaMe5", "name": "pentamethyltantalum", "formula": "C5H15Ta", "spin": "singlet", "starts_relaxed": {"by the learned potential": 16, "by DFT, until clearly higher": 1}, "in_PBE0-D3(BJ)": {"bonds_to_the_centre": [{"ligand": "Me", "count": 4, "distances_Å": {"Ta–C": 2.163}, "bond_order": 0.89, "relaxed_force_constant_N_per_m": 194, "ligand's_intrinsic_charge_e": -0.31}, {"ligand": "Me", "count": 1, "distances_Å": {"Ta–C": 2.135}, "bond_order": 0.91, "relaxed_force_constant_N_per_m": 228, "ligand's_intrinsic_charge_e": -0.34}], "angles_degrees": {"C–Ta–C": [82, 112, 113, 135, 136]}, "centre's_charge_e": {"intrinsic": 1.59, "Bader": 2.37}, "dipole_moment_D": 1.35, "highest_filled_level_eV": -7.15, "orbital_gap_eV": 5.72, "zero_point_energy_kJ_per_mol": 458.5, "entropy_at_298_K_J_per_mol_K": 457, "strongest_harmonic_infrared_bands_[cm⁻¹,km/mol]": [[496, 53], [516, 70], [575, 49], [1196, 78], [3090, 66]], "atoms_Å": "Ta 0.000 0.000 0.000; C 0.094 1.225 1.780; H -0.417 2.179 1.612; H 1.106 1.441 2.131; H -0.431 0.700 2.588; C -2.003 -0.546 -0.497; H -2.026 -1.443 -1.128; H -2.515 0.255 -1.043; H -2.591 -0.761 0.404; C 0.614 1.854 -0.932; H 0.626 1.748 -2.022; H -0.120 2.629 -0.676; H 1.596 2.213 -0.616; C 1.444 -0.814 -1.390; H 2.468 -0.464 -1.238; H 1.450 -1.908 -1.347; H 1.140 -0.518 -2.402; C 0.923 -1.444 1.320; H 0.408 -1.470 2.285; H 0.825 -2.434 0.858; H 1.986 -1.274 1.509"}}, {"species": "H2S", "name": "hydrogen sulfide", "formula": "H2S", "smiles": "S", "spin": "singlet"}, {"species": "TaMe4(SH)", "name": "tetramethyl(sulfanyl)tantalum", "formula": "C4H13STa", "spin": "singlet", "starts_relaxed": {"by the learned potential": 24, "by DFT, until clearly higher": 2}, "in_PBE0-D3(BJ)": {"bonds_to_the_centre": [{"ligand": "Me", "count": 1, "distances_Å": {"Ta–C": 2.18}, "bond_order": 0.91, "relaxed_force_constant_N_per_m": 161, "ligand's_intrinsic_charge_e": -0.28}, {"ligand": "Me", "count": 1, "distances_Å": {"Ta–C": 2.138}, "bond_order": 0.93, "relaxed_force_constant_N_per_m": 202, "ligand's_intrinsic_charge_e": -0.3}, {"ligand": "Me", "count": 1, "distances_Å": {"Ta–C": 2.166}, "bond_order": 0.81, "relaxed_force_constant_N_per_m": 190, "ligand's_intrinsic_charge_e": -0.34}, {"ligand": "Me", "count": 1, "distances_Å": {"Ta–C": 2.124}, "bond_order": 0.93, "relaxed_force_constant_N_per_m": 233, "ligand's_intrinsic_charge_e": -0.31}, {"ligand": "SH", "count": 1, "distances_Å": {"Ta–S": 2.407}, "bond_order": 0.99, "relaxed_force_constant_N_per_m": 153, "ligand's_intrinsic_charge_e": -0.3}], "angles_degrees": {"C–Ta–C": [79, 87, 102, 114, 117, 128], "C–Ta–S": [78, 91, 107, 150]}, "centre's_charge_e": {"intrinsic": 1.52, "Bader": 2.37}, "dipole_moment_D": 2.32, "highest_filled_level_eV": -7.14, "orbital_gap_eV": 5.19, "zero_point_energy_kJ_per_mol": 391.1, "entropy_at_298_K_J_per_mol_K": 471, "strongest_harmonic_infrared_bands_[cm⁻¹,km/mol]": [[444, 36], [542, 47], [550, 40], [615, 28], [1191, 53]], "atoms_Å": "Ta 0.000 0.000 0.000; C -1.728 0.796 1.065; H -1.994 0.287 1.992; H -2.609 0.820 0.418; H -1.482 1.836 1.309; C 0.025 -1.238 -1.743; H 0.540 -0.709 -2.553; H 0.571 -2.167 -1.544; H -0.976 -1.509 -2.088; C -0.566 1.637 -1.299; H -1.519 1.515 -1.818; H 0.222 1.714 -2.062; H -0.600 2.588 -0.758; C 1.922 0.623 0.657; H 1.855 1.314 1.504; H 2.442 1.135 -0.162; H 2.535 -0.229 0.970; S -0.632 -1.864 1.386; H 0.347 -2.679 0.942"}}, {"species": "CH4", "name": "methane", "formula": "CH4", "smiles": "C", "spin": "singlet"}], "run_times": ["search over shapes, conformers and spins, with the learned potential OrbMol-v2, 4 runs (3 to 21 atoms): 17 to 87 s each on 4 vCPUs (AMD EPYC, Intel Xeon).", "PBE0-D3(BJ) relaxations and vibrations, in the DFT code, 2 runs (19 to 21 atoms): 262 to 342 s each on 8 vCPUs (AMD EPYC).", "single points in four functionals, with PBE0's charges and bond orders, in the DFT code, 3 runs (19 to 24 atoms): 130 to 224 s each on 8 vCPUs (AMD EPYC).", "PBE0-D3(BJ) relaxations and vibrations, in the DFT code, 2 runs (3 to 5 atoms): 7 to 8 s each on 4 vCPUs (AMD EPYC).", "single points in four functionals, with PBE0's charges and bond orders, in the DFT code, 2 runs (3 to 5 atoms): 10 to 14 s each on 4 vCPUs (AMD EPYC).", "PBE0 single points without and with spin–orbit coupling, in the DFT code, 3 runs (19 to 24 atoms): 15 to 23 s each on 8 vCPUs (AMD EPYC).", "CCSD(T) in a triple-zeta basis, and MP2 in a quadruple-zeta one, in the DFT code, 3 runs (19 to 24 atoms): 203 to 852 s each on 32 vCPUs (AMD EPYC, Intel Xeon).", "PBE0 single points without and with spin–orbit coupling, in the DFT code, 2 runs (3 to 5 atoms): 3 s each on 4 vCPUs (AMD EPYC).", "CCSD(T) in a triple-zeta basis, and MP2 in a quadruple-zeta one, in the DFT code, 2 runs (3 to 5 atoms): 5 to 7 s each on 4 vCPUs (AMD EPYC).", "search for the saddle point, with the learned potential OrbMol-v2 (24 atoms): 452 s on 4 vCPUs (AMD EPYC).", "PBE0-D3(BJ) saddle search and vibrations, in the DFT code (24 atoms): 299 s on 8 vCPUs (AMD EPYC)."]}